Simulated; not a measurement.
{"formula": "SnTaNbO6", "space_group": "Cm", "property": "lattice thermal conductivity", "of": {"temperature_K": 300}, "method": {"name": "harmonic phonons by finite displacements in r²SCAN+rVV10", "program": "Our DFT code for the forces and phonopy 4.13 for the interpolation, with our own scripts for the force constants and sums", "known_error": "In our tests of r²SCAN, 11 of 136 crystals with a measured structure had an imaginary mode, and in 7 crystals whose lowest mode was at 20i to 73i cm⁻¹, VASP's lay within 9 cm⁻¹ of it."}, "notes": ["Wavevectors q are in the reciprocal axes of the conventional cell.", "The values leave out spin–orbit coupling.", "The remaining notes are on the crystal's structure and ground state.", "The gap in r²SCAN+rVV10 is typically 20 to 30% too narrow, by our tests."], "caution": "Some of these results are doubtful; see the notes after them.", "structure": {"cell": {"a": 9.901, "b": 3.835, "c": 7.508, "beta": 113.78}, "sites": [["Sn", "2a", 0, 0, 0], ["Ta", "2a", 0.183, 0, 0.6427], ["Nb", "2a", 0.8262, 0, 0.3961], ["O", "2a", 0.0271, 0, 0.7224], ["O", "2a", 0.3056, 0, 0.4591], ["O", "2a", 0.3475, 0, 0.8774], ["O", "2a", 0.695, 0, 0.1491], ["O", "2a", 0.7056, 0, 0.5903], ["O", "2a", 1.0016, 0, 0.3671]], "relaxed_in": "r²SCAN+rVV10", "starting_structure": "a calculated one, made by putting other elements into a structure from the Materials Project or the Crystallography Open Database and relaxing it with the learned potential PET-OMat"}, "values": {"conductivity_W_per_m_K": null}, "ground_state": {"method": "r²SCAN+rVV10", "program": "our DFT code", "energy_above_hull_meV_per_atom": 104, "magnetic_order": "none"}, "notes_on_the_results": {"notes": ["No conductivity was calculated, since the Boltzmann equation needs every phonon to be real.", "There are imaginary modes at 6 of the 6 wavevectors that were calculated. The lowest calculated mode is 123i cm⁻¹ at q = (1/2, 1/2, 1/2). It has 90% of its kinetic energy on O. O moves furthest. So the crystal would distort at 0 K, unless zero-point motion prevents it. Heat can make such a structure stable, which harmonic phonons can't show."]}, "run_times": {"this_property": ["Our DFT code, r²SCAN+rVV10 single point (9 atoms, 192 k-points): 19 s on 4 vCPUs (AMD EPYC).", "Our DFT code, r²SCAN+rVV10 single point, 144 runs: from 5 s (9 atoms, 192 k-points) to 15 s (18 atoms, 96 k-points) on 16 vCPUs (AMD EPYC), summing to 26 min.", "Our DFT code, r²SCAN DFPT permittivity and Born charges with their ground state (9 atoms, 120 k-points, further k-points of its own for the field's response): 11 s on 16 vCPUs (AMD EPYC).", "phonopy, phonon spectrum and thermal properties from given force constants (9 atoms): 4 s on 4 vCPUs (AMD EPYC).", "phonopy, phonon density of states from given force constants (9 atoms): 2 s on 4 vCPUs (AMD EPYC).", "Together these used 7.0 vCPU-hours."]}}